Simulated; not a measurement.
{"formula": "SrSnO3", "space_group": "R-3c", "property": "electronic permittivity and Born charges", "method": {"name": "HSE06 perturbation theory, with the ions held, on the structure from r²SCAN", "program": "dft", "known_error": "In our tests of HSE06 on 19 crystals without moments, the electronic permittivity was typically 2% from the measured one, and at worst 35% too low."}, "notes": ["The indices and the reflectance, at normal incidence, hold well below the gap and above the vibrations, and the polarisability is by Clausius and Mossotti's relation. A single permittivity is a mean over directions, and the single index and the reflectance follow from the mean electronic permittivity. The principal indices are listed lowest first, and the birefringence is their spread.", "Tensors have x along a and y in the plane of a and b, and a Born tensor is that of the atom at its site's listed position, with a row for each direction of the field.", "The structure's stability wasn't tested in HSE06.", "The values leave out spin–orbit coupling.", "The remaining notes are on the crystal's structure and ground state.", "The gap in r²SCAN is typically 20 to 30% too narrow, by our tests."], "values": {"electronic_permittivity": 3.79, "refractive_index": 1.95, "principal_refractive_indices": [1.932, 1.955, 1.955], "birefringence": 0.023, "reflectance_below_the_gap": 0.103, "electronic_polarisability_Å3_per_formula_unit": 7.63, "electronic_permittivity_tensor": [[3.82, 0, 0], [0, 3.82, 0], [0, 0, 3.73]], "born_charges_e": [{"site": "Sr", "mean": 2.52, "tensor": [[2.57, 0, 0], [0, 2.57, 0], [0, 0, 2.42]]}, {"site": "Sn", "mean": 4.34, "tensor": [[4.37, -0.29, 0], [0.29, 4.37, 0], [0, 0, 4.28]]}, {"site": "O", "mean": -2.28, "tensor": [[-1.91, 0, 0], [0, -2.71, -0.63], [0, -0.68, -2.23]]}]}, "structure": {"cell": {"a": 5.75, "c": 13.9}, "sites": [["Sr", "6a", 0, 0, 0.25], ["Sn", "6b", 0, 0, 0], ["O", "18e", 0.4389, 0, 0.25]], "relaxed_in": "r²SCAN", "starting_structure": "a calculated one from the Open Quantum Materials Database"}, "ground_state": {"method": "r²SCAN", "program": "dft", "energy_above_hull_meV_per_atom": 0, "magnetic_order": "none"}, "run_times": {"this_property": ["HSE06 single point (10 atoms, 3×3×3 k-mesh): 7 s on 16 vCPUs (AMD EPYC).", "HSE06 DFPT permittivity and Born charges with their ground state (10 atoms, 3×3×3 k-mesh, further k-points of its own for the field's response): 36 s on 16 vCPUs (AMD EPYC).", "Together these used 11 vCPU-minutes."]}}